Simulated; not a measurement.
{"material": "amorphous SiO₂/largely crystalline HfO₂ with an oxide layer of 50% La and 50% W, at 10.9×10¹⁴ cations/cm²", "family": "thinner and thicker dipole layers between amorphous silica and largely crystalline hafnia", "design": {"dopant": "W", "codopant": "La", "share": 50, "cations": 12}, "added_cations_1e14_per_cm2": {"La": 5.44, "W": 5.44}, "method": "Learned potentials made this structure. NEP89 quenched the two films, and PET-MAD relaxed them, and then, with every mass set to 25 u, melted the middle of the stack at 5000 K, held it at 3200 K for 4.5 ps, cooled it to 1400 K in 9 ps and then to 100 K, and relaxed it. r²SCAN at 500 eV (PAW, Γ point, dipole correction) then relaxed it for up to 12 steps, towards 0.12 eV/Å. Atoms tagged 0 stayed where the potentials put them, and those tagged 2 moved as one body. The undoped stacks' and crystalline oxides' values were calculated beforehand in the DFT code, with the same PAW files. A threshold shift is the vacuum step of a blank, which is the same stack with a layer of HfO₂, less this stack's. The blank's layer has as many cations as this one. What HSE06 adds to the blank is taken from a blank with eight. No cell was tested for whether bonds still join the silica to the hafnia.", "check_against_measurements": "At this dose the method failed its check. With La, Al and Y, mean shifts from the blank were 0.37 V off, where predicting no shift gives 0.29, though the three came out in the measured order. From the stack with no layer, which wasn't the check's zero, they were 0.20 V off. The measured values were interpolated or scaled from other doses, and the other elements and quantities are unchecked at this one. Measured with La alone, in other stacks: −55 mV for each 10¹⁴/cm² (Suarez-Segovia et al., IEEE Electron Device Letters), and −0.35 V from a cap of unknown dose (Sato et al., VLSI Symposium 2008). No measured shift was compared for W.", "limits": "There is no silicon channel, gate metal or fixed charge, and the layer was put at the interface by hand. The potentials have no explicit long-range electrostatics. PET-MAD's energies favour large dipoles more than r²SCAN's do, so it probably exaggerates differences between layers. The slab's free faces can set its gap. The melt's height is fixed by an assumed volume for each oxide, which the added thickness mostly repeats.", "note": "This is one small glass. Its step scatters from glass to glass by 0.6 to 1.2 V, depending on the layer, so only the mean of many is a prediction. A state's shares are as the DFT code divides it among the atoms, and another division would give other shares.", "zero_of_the_shifts": "The blank only adds HfO₂ to HfO₂, which should shift nothing, yet its vacuum step lies 0.41 ± 0.05 V from that of the stack with no layer, for an unknown cause. So the zero of these shifts is unsure by about that much, and those from the blank were mostly more negative than the measured ones.", "threshold_shift_of_all_cells_V": {"mean": -0.725, "standard_error": 0.071, "cells": 125, "mean_from_the_stack_with_no_layer": -0.318}, "r2SCAN": {"vacuum_step_hafnia_less_silica_eV": 0.72, "slab_gap_eV": 2.38, "highest_filled_state_shares": {"O": 0.96, "Si": 0.0, "Hf": 0.04, "W": 0.0, "La": 0.0}, "lowest_empty_state_shares": {"O": 0.39, "Si": 0.0, "Hf": 0.02, "W": 0.53, "La": 0.06}, "threshold_shift_V": -1.957, "largest_force_left_eV_per_angstrom": 0.116, "dopants": {"La": {"effective_coordination_number": 5.67, "oxygen_bond_angstrom": 2.432, "share_of_its_oxygens_on_Si": 0.14, "share_of_its_oxygens_on_Hf": 0.56}, "W": {"effective_coordination_number": 4.22, "oxygen_bond_angstrom": 1.806, "share_of_its_oxygens_on_Si": 0.04, "share_of_its_oxygens_on_Hf": 0.42}}, "Si_O_Si_bridges": 46, "oxygens_on_one_Si": 4, "O_O_bonds": 0}, "structure_from_the_learned_potentials": {"cell_angstrom": [10.5, 10.5, 32.0], "elements": "O Si O O Si Si O O O O O Si O Si O Si O O Si O O O O Si Si O Si O Si O Si O O O Si Si O O Si O O O Si O Si O Si Si Si O O O Si Si O O O Si O O O O O O O Si O O O O O O O O O Hf Hf O O O O O O O O Hf O O O O O O O Hf O O O O O O Hf Hf O O O O Hf O Hf Hf O O O Hf Hf O O O O Hf O O O Hf O Hf O O O Hf Hf Hf O Hf O Hf O Hf Hf Hf Hf O O Hf O W O La O O O W O La O O O O La W O W O O W O O La O La O La O O O O O O O O O W O", "tags": "100000110010011000101101101111001010101110010001001100001110001000001010212211122222122112221212211112211111122111121221112122222222221111221111111111111111111111111111111111111111111", "positions_angstrom": [[8.318, 9.54, 9.671], [5.124, 1.172, 6.266], [5.323, 3.706, 8.604], [8.865, 1.651, 5.969], [7.66, 2.62, 6.488], [10.136, 1.412, 6.939], [7.326, 3.712, 11.909], [3.936, 0.381, 10.33], [8.237, 4.099, 6.236], [4.528, 6.225, 8.61], [0.093, 8.793, 12.239], [8.641, 9.618, 8.096], [7.549, 8.554, 5.245], [3.172, 1.37, 13.081], [3.064, 2.602, 12.016], [0.167, 6.698, 8.63], [8.772, 8.165, 7.394], [3.753, 8.69, 9.071], [2.913, 10.0, 9.436], [9.89, 0.076, 7.818], [10.001, 4.44, 10.207], [4.76, 0.907, 12.696], [0.75, 8.021, 7.834], [9.74, 7.587, 11.577], [1.652, 9.291, 12.014], [2.434, 0.303, 8.13], [7.236, 8.791, 10.608], [8.145, 7.939, 11.637], [2.288, 3.492, 10.941], [3.274, 4.283, 9.967], [5.025, 7.752, 8.655], [9.002, 6.321, 5.426], [6.082, 1.752, 10.342], [10.246, 2.674, 7.968], [8.528, 2.54, 11.984], [6.013, 2.256, 8.801], [2.079, 0.192, 12.781], [3.163, 4.462, 7.207], [10.207, 2.906, 9.606], [1.526, 4.65, 11.87], [6.298, 9.854, 11.445], [3.552, 1.296, 5.886], [1.809, 5.321, 6.905], [2.606, 8.098, 12.486], [9.44, 5.14, 6.454], [1.423, 5.681, 8.458], [2.34, 0.419, 6.52], [10.372, 4.711, 11.792], [8.935, 7.883, 5.786], [7.305, 10.165, 7.372], [1.696, 9.62, 10.412], [9.77, 3.451, 12.625], [4.047, 4.688, 8.599], [1.264, 8.144, 6.285], [5.156, 1.198, 7.904], [0.493, 4.634, 6.184], [6.218, 7.892, 9.746], [5.275, 0.605, 11.16], [9.084, 2.093, 10.484], [9.471, 5.82, 7.932], [0.996, 1.225, 6.114], [10.416, 8.448, 5.381], [9.944, 6.158, 12.342], [2.024, 6.709, 6.038], [6.22, 2.295, 5.776], [6.49, 9.203, 6.323], [7.465, 2.416, 8.092], [5.609, 8.139, 7.179], [10.239, 7.265, 10.066], [2.268, 9.375, 5.998], [1.222, 2.57, 10.142], [5.518, 10.246, 5.589], [4.561, 5.002, 26.705], [0.625, 1.475, 20.797], [7.046, 10.25, 24.938], [8.52, 3.251, 26.325], [6.505, 3.114, 19.305], [6.081, 8.381, 23.142], [1.895, 6.882, 20.6], [1.796, 3.248, 24.939], [4.563, 8.5, 26.702], [7.043, 3.252, 24.942], [9.768, 3.259, 24.737], [4.564, 1.5, 26.702], [3.28, 2.169, 17.269], [5.931, 5.002, 25.232], [4.521, 10.253, 24.745], [7.887, 10.361, 19.971], [7.015, 7.957, 18.658], [1.796, 6.747, 24.941], [2.121, 1.496, 26.752], [9.816, 1.503, 26.691], [3.06, 2.489, 22.036], [0.682, 4.998, 25.224], [4.678, 6.789, 20.345], [7.375, 8.502, 26.753], [2.12, 4.995, 26.754], [0.761, 1.499, 23.196], [5.968, 4.946, 23.128], [9.652, 3.697, 21.6], [0.895, 10.283, 22.122], [0.685, 8.497, 25.222], [4.517, 6.753, 24.747], [6.809, 3.258, 21.292], [0.852, 8.436, 23.026], [2.638, 10.242, 21.226], [9.696, 0.78, 19.516], [8.628, 1.188, 22.417], [6.344, 10.084, 18.759], [0.686, 1.497, 25.221], [7.376, 1.5, 26.752], [4.803, 9.35, 17.546], [8.027, 8.763, 14.919], [0.435, 8.268, 18.814], [8.205, 2.976, 22.74], [2.121, 8.499, 26.753], [10.472, 9.469, 20.479], [7.045, 6.75, 24.943], [1.798, 10.248, 24.936], [4.827, 3.36, 22.426], [8.428, 2.444, 19.067], [9.955, 0.074, 15.36], [9.814, 5.003, 26.698], [1.117, 3.208, 22.207], [9.816, 8.499, 26.693], [8.522, 6.749, 26.326], [4.516, 3.256, 24.747], [9.768, 6.752, 24.737], [7.374, 5.0, 26.755], [3.266, 3.247, 26.331], [8.522, 10.249, 26.323], [5.933, 1.5, 25.231], [9.772, 10.251, 24.737], [3.268, 10.247, 26.328], [3.535, 7.941, 22.41], [5.22, 6.737, 22.45], [5.92, 1.764, 23.103], [1.916, 6.759, 22.637], [3.268, 6.747, 26.331], [5.934, 8.501, 25.23], [3.491, 8.563, 20.419], [9.481, 6.848, 19.693], [0.967, 5.026, 23.096], [3.298, 5.294, 20.042], [7.484, 5.049, 18.978], [1.918, 5.392, 16.686], [2.34, 8.79, 18.754], [6.643, 0.073, 14.242], [5.56, 3.553, 14.376], [3.327, 7.132, 16.162], [3.391, 4.395, 15.59], [4.5, 2.889, 16.139], [2.274, 9.888, 16.099], [10.172, 4.115, 19.075], [10.193, 10.041, 17.998], [5.243, 9.516, 20.366], [4.587, 3.702, 20.218], [0.564, 1.987, 18.379], [2.861, 1.74, 19.736], [3.713, 8.878, 16.212], [5.618, 3.587, 17.332], [6.412, 4.64, 13.254], [1.332, 6.043, 15.098], [7.985, 1.375, 12.904], [7.698, 6.693, 19.672], [3.547, 5.279, 22.228], [5.563, 1.394, 19.056], [6.804, 10.282, 22.198], [4.647, 9.114, 14.731], [1.143, 1.514, 16.188], [7.603, 10.283, 17.055], [3.008, 6.213, 13.568], [1.687, 3.956, 20.284], [3.024, 1.891, 14.577], [0.836, 3.971, 16.777], [7.137, 6.76, 21.333], [3.216, 5.139, 18.07], [5.161, 5.735, 12.611], [0.968, 6.35, 17.915], [9.733, 7.895, 16.997], [7.507, 5.567, 14.172], [9.0, 9.376, 16.281], [5.425, 1.396, 15.722]]}, "structure_after_r2SCAN": {"cell_angstrom": [10.5, 10.5, 32.0], "elements": "O Si O O Si Si O O O O O Si O Si O Si O O Si O O O O Si Si O Si O Si O Si O O O Si Si O O Si O O O Si O Si O Si Si Si O O O Si Si O O O Si O O O O O O O Si O O O O O O O O O Hf Hf O O O O O O O O Hf O O O O O O O Hf O O O O O O Hf Hf O O O O Hf O Hf Hf O O O Hf Hf O O O O Hf O O O Hf O Hf O O O Hf Hf Hf O Hf O Hf O Hf Hf Hf Hf O O Hf O W O La O O O W O La O O O O La W O W O O W O O La O La O La O O O O O O O O O W O", "tags": "100000110010011000101101101111001010101110010001001100001110001000001010212211122222122112221212211112211111122111121221112122222222221111221111111111111111111111111111111111111111111", "positions_angstrom": [[8.341, 9.519, 9.665], [5.124, 1.172, 6.266], [5.323, 3.706, 8.604], [8.865, 1.651, 5.969], [7.66, 2.62, 6.488], [10.136, 1.412, 6.939], [7.499, 3.607, 11.782], [3.955, 0.371, 10.3], [8.237, 4.099, 6.236], [4.528, 6.225, 8.61], [0.11, 8.746, 12.226], [8.641, 9.618, 8.096], [7.549, 8.554, 5.245], [3.229, 1.314, 13.022], [3.121, 2.557, 11.968], [0.167, 6.698, 8.63], [8.772, 8.165, 7.394], [3.753, 8.69, 9.071], [2.909, 10.0, 9.435], [9.89, 0.076, 7.818], [10.027, 4.388, 10.21], [4.799, 0.83, 12.66], [0.75, 8.021, 7.834], [9.753, 7.532, 11.591], [1.652, 9.276, 11.956], [2.434, 0.303, 8.13], [7.262, 8.746, 10.585], [8.155, 7.882, 11.61], [2.337, 3.476, 10.934], [3.31, 4.308, 9.977], [5.025, 7.752, 8.655], [9.002, 6.321, 5.426], [6.102, 1.724, 10.326], [10.246, 2.674, 7.968], [8.663, 2.42, 11.958], [6.013, 2.256, 8.801], [2.11, 0.16, 12.728], [3.163, 4.462, 7.207], [10.273, 2.87, 9.606], [1.57, 4.63, 11.838], [6.32, 9.811, 11.391], [3.552, 1.296, 5.886], [1.809, 5.321, 6.905], [2.65, 8.079, 12.288], [9.44, 5.14, 6.454], [1.423, 5.681, 8.458], [2.34, 0.419, 6.52], [10.423, 4.654, 11.797], [8.935, 7.883, 5.786], [7.305, 10.165, 7.372], [1.65, 9.659, 10.36], [9.891, 3.347, 12.606], [4.047, 4.688, 8.599], [1.264, 8.144, 6.285], [5.156, 1.198, 7.904], [0.493, 4.634, 6.184], [6.243, 7.859, 9.713], [5.298, 0.564, 11.132], [9.212, 1.973, 10.459], [9.471, 5.82, 7.932], [0.996, 1.225, 6.114], [10.416, 8.448, 5.381], [9.937, 6.091, 12.326], [2.024, 6.709, 6.038], [6.22, 2.295, 5.776], [6.49, 9.203, 6.323], [7.465, 2.416, 8.092], [5.609, 8.139, 7.179], [10.247, 7.239, 10.066], [2.268, 9.375, 5.998], [1.308, 2.564, 10.078], [5.518, 10.246, 5.589], [5.177, 4.683, 26.406], [1.128, 1.167, 20.555], [7.661, 9.932, 24.639], [9.136, 2.932, 26.026], [6.875, 2.899, 18.976], [6.625, 8.062, 22.849], [2.386, 6.56, 20.349], [2.411, 2.929, 24.64], [5.179, 8.181, 26.403], [7.658, 2.933, 24.643], [10.384, 2.941, 24.438], [5.179, 1.182, 26.404], [3.496, 2.055, 17.137], [6.546, 4.683, 24.933], [5.136, 9.934, 24.446], [8.23, 10.002, 19.613], [7.342, 7.735, 18.196], [2.411, 6.429, 24.642], [2.737, 1.177, 26.454], [10.431, 1.184, 26.392], [3.578, 2.197, 21.787], [1.298, 4.68, 24.925], [5.117, 6.496, 20.013], [7.991, 8.184, 26.454], [2.736, 4.677, 26.455], [1.274, 1.176, 22.916], [6.532, 4.657, 22.821], [10.115, 3.395, 21.319], [1.244, 9.958, 21.878], [1.301, 8.178, 24.923], [5.133, 6.434, 24.448], [7.261, 3.008, 20.966], [1.361, 8.108, 22.736], [2.989, 9.859, 20.968], [10.011, 0.592, 19.403], [9.175, 0.836, 21.74], [6.694, 9.862, 18.414], [1.301, 1.178, 24.922], [7.992, 1.181, 26.453], [5.122, 9.164, 17.227], [8.276, 8.567, 14.636], [0.737, 8.133, 18.464], [8.642, 2.579, 22.371], [2.737, 8.18, 26.454], [10.832, 9.198, 20.186], [7.66, 6.432, 24.644], [2.414, 9.93, 24.637], [5.342, 3.1, 22.147], [8.778, 2.203, 18.828], [10.291, -0.181, 15.018], [10.43, 4.685, 26.399], [1.602, 2.886, 21.945], [10.431, 8.181, 26.394], [9.137, 6.43, 26.027], [5.131, 2.938, 24.448], [10.384, 6.433, 24.438], [7.989, 4.682, 26.456], [3.882, 2.928, 26.032], [9.138, 9.931, 26.024], [6.548, 1.182, 24.932], [10.387, 9.933, 24.438], [3.884, 9.928, 26.03], [4.048, 7.63, 22.12], [5.73, 6.436, 22.158], [6.598, 1.502, 22.789], [2.427, 6.446, 22.378], [3.883, 6.428, 26.032], [6.549, 8.183, 24.932], [3.87, 8.237, 20.131], [9.802, 6.689, 19.297], [1.505, 4.708, 22.802], [3.738, 4.991, 19.768], [7.84, 4.82, 18.654], [2.18, 5.197, 16.452], [2.69, 8.544, 18.427], [6.758, -0.139, 14.174], [5.725, 3.298, 14.153], [3.456, 6.955, 15.972], [3.672, 4.278, 15.35], [4.672, 2.731, 15.958], [2.492, 9.754, 15.922], [10.552, 3.91, 18.915], [10.41, 9.907, 17.722], [5.574, 9.29, 20.015], [5.029, 3.417, 19.927], [0.823, 1.794, 18.228], [3.302, 1.394, 19.54], [3.889, 8.693, 16.043], [5.898, 3.401, 17.058], [6.557, 4.483, 13.138], [1.55, 5.788, 14.837], [8.108, 1.259, 12.868], [8.027, 6.504, 19.262], [4.095, 4.968, 21.967], [5.954, 1.166, 18.733], [7.2, 9.936, 21.832], [4.74, 8.827, 14.483], [1.285, 1.324, 16.097], [7.869, 10.167, 16.652], [3.26, 6.291, 13.46], [2.138, 3.658, 20.048], [3.124, 1.821, 14.514], [1.121, 3.762, 16.58], [7.545, 6.611, 20.946], [3.507, 4.952, 17.808], [5.328, 5.599, 12.481], [1.262, 6.172, 17.669], [10.11, 7.736, 16.631], [7.62, 5.353, 14.145], [9.3, 9.192, 15.959], [5.516, 1.178, 15.538]]}, "run_times": ["melt and quench of 2 cells with the learned potential PET-MAD, 64 runs (183 atoms): 2,870 to 6,989 s each on 4 vCPUs (AMD EPYC, Intel Xeon).", "r²SCAN relaxation, 127 runs (183 atoms): 169 to 1,057 s each on 16 vCPUs (AMD EPYC, Intel Xeon).", "HSE06 single point, 3 runs (183 atoms): 567 to 1,254 s each on 16 vCPUs (AMD EPYC, Intel Xeon)."]}